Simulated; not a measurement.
{"formula": "In4Sb3As", "space_group": "P-43m", "property": "phonon-limited electrical resistivity", "method": {"name": "An attempt at harmonic phonons and their coupling to the electrons by linear response in PBEsol, with spin–orbit coupling, and then at the Boltzmann equation, whose result our own script scales to the converged plasma energy", "program": "dft"}, "notes": ["The resistivity is the ordered model's. Scattering by disorder is left out, and can far outweigh the phonons', so the disordered alloy's may be many times higher.", "The second relaxation and the linear response have no dispersion forces.", "The second relaxation has no spin–orbit coupling.", "It's in PBEsol since the DFT code's linear response in r²SCAN doesn't take spin–orbit coupling."], "caution": "Some of these results are doubtful; see the notes after them.", "values": {"resistivity_300K_microohm_cm": null}, "structure": {"cell": {"a": 6.413}, "sites": [["In", "4e", 0.2413, 0.2413, 0.2413], ["Sb", "3c", 0, 0.5, 0.5], ["As", "1a", 0, 0, 0]], "relaxed_in": "r²SCAN+rVV10", "starting_structure": "an ordered model of a disordered alloy, made by putting other elements into a structure from the Materials Project or the Crystallography Open Database and relaxing it with the learned potential PET-OMat"}, "ground_state": {"method": "r²SCAN+rVV10", "program": "dft", "energy_above_hull_meV_per_atom": 15, "magnetic_order": "none"}, "notes_on_the_results": {"notes": ["No value is given. It is a semimetal or a poor metal, with a plasma energy of 0.5 eV in PBEsol, whose few carriers depend too much on the functional and the mesh.", "The run's numbers follow all the same. They may be far off.", "The DFT code relaxed the crystal again in PBEsol, where its volume is the same. Linear response gave its harmonic phonons and their coupling to the electrons, with spin–orbit coupling, on a mesh that stands for a supercell 11 Å wide. The electrons' smearing of 0.4 eV, with which the phonons were calculated, can hide a weak charge-density wave.", "By the Boltzmann equation, phonons give a perfect crystal 46.8 μΩ cm at 300 K.", "Carriers, in PBEsol: a plasma energy of 0.48 eV, 0.02 states per eV per atom at the Fermi level, and a root mean square speed of 0.35 × 10⁶ m/s.", "Scattering: λ = 0.02, and λ_tr = 0.02 with each collision counted by how much it turns the current. Half of λ_tr comes from phonons under 14.7 meV. The lifetime, by Drude's formula, is 448 fs.", "In μΩ cm, the resistivity is 1207 λ_tr over the square of the plasma energy in eV, times 0.97 for how fully 300 K excites the phonons, and times 0.60 for the rest: the current favours the states that scatter least, and the bands change within kT of the Fermi level. With only the temperature and the phonons' excitation changed, as in Ziman's formula, it rises by 0.351% per K at 300 K, and falls to 8.9 μΩ cm at 77 K, where that formula errs high. Half of the resistivity at 77 K comes from phonons under 4.8 meV.", "The mean free path, weighted by the current, is 357 nm. A square wire 8 nm wide along an edge of the cubic cell would have 868 μΩ cm, if its walls scatter every electron diffusely. That isn't converged, so it isn't among the values.", "By Drude's formula, the resistivity is scaled from the plasma energy on the Fermi surface's mesh to the converged one. The mean free path isn't scaled, and its change with the mesh isn't given. With an eighth of the points on the mesh for the Fermi surface, the resistivity comes out 19% higher, and the wire's differs by 56%. That is usually mostly the coarser mesh's own error, and no error bar. The density of states on the mesh for the Fermi surface is 16% above the converged one, so λ is probably about as much too high. The phonons' own mesh wasn't refined. The phonons were calculated directly at only some of the wavevectors that would double the primitive cell, so an instability there could be missed. They are only interpolated at q = (0.5, 0, 0) and q = (0.5, 0.5, 0.5) in the reciprocal axes of the cell that is given. Correcting the interpolated phonons on a finer mesh of k-points moves λ by 50%, so it is rougher than usual.", "The remaining notes are on the crystal's structure and ground state.", "The ground state's bands, in r²SCAN+rVV10, touch or overlap only slightly, and that functional can close a real gap."], "on_the_method": {"known_error": "In our tests on 16 heavy metals it gave 0.6 to 1.3 times the measured resistivities, and typically 0.85 times. Those runs had passed the checks that this one failed."}}, "run_times": {"this_property": ["PBEsol single point, 2 runs (8 atoms): 11 s (32 k-points) and 11 s (500 k-points) on 4 vCPUs.", "PBEsol relaxation (8 atoms, 128 k-points, 2 steps): 8 s on 4 vCPUs (AMD EPYC).", "PBEsol+SOC DFPT electron–phonon coupling with its ground state, Boltzmann resistivity and Eliashberg equations (8 atoms, 108 k-points, 4-point q-mesh, 2,048-point fine k- and q-mesh): 33 min on 60 vCPUs (Intel Xeon).", "Together these used 33 vCPU-hours."]}}